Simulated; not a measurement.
{"formula": "Cs3Ca2InCl9", "space_group": "P-3m1", "property": "orbital make-up of the electronic states", "method": {"name": "r²SCAN+rVV10, with Löwdin's projections of the states", "program": "our DFT code", "known_error": "In our tests on 61 crystals, our DFT code and VASP agreed within 0.05 eV on a centre and 1 point on a share nine times in ten, but another choice of orbitals often changes a share by 10 to 60% of itself, and typically moves a centre by 0.1 eV, or by 0.3 for an early metal's d and 0.7 for a metal's p."}, "notes": ["Our DFT code projects the states on free atoms' orbitals, made orthogonal by Löwdin's method, and our own script averages over energy, so counts and shares are approximate.", "A shell's centre is the mean energy of the middle 80% of its filled states, over all its element's atoms, and its marks are the means around their 10% and 90% points. Its count includes its share of the bonds, so a formally empty shell has one too.", "Energies are from the valence-band top, and states are counted down to −17 eV. A shell may have gaps between its marks, so its centre is a mean and needn't be a level. Weight in a distant band can pull a mark far out, and the centre too.", "The shares of the highest filled and the lowest empty state are means over any states that are degenerate with them. Those within 0.3 eV can differ, since a flatter band nearby can outweigh that state.", "The rest of the states lies in shells that aren't named, such as most elements' outer s, or in no orbital, as between the atoms. Most metals' empty p shells aren't projected on, so their neighbours' counts and shares take in part of that weight.", "The empty d shell of Ca is projected on for the shares, and not for the counts.", "The empty d shell of Cs isn't projected on, so the other atoms' shares take in part of that weight.", "The d shell of Ca is wide enough to take in part of the neighbours' states, so its weight in the filled states can be too high.", "These states are calculated without spin–orbit coupling, which would split Cs 5p and In 5p.", "The remaining notes are on the crystal's structure and ground state.", "r²SCAN+rVV10 can choose the wrong magnetic order, or give one to a crystal that really has none."], "caution": "The crystal's structure or ground state is in some doubt; see the notes after the results.", "values": {"filled_shells": {"Cs 5p": {"electrons_per_atom": 6.0, "centre_eV": -8.92, "lower_mark_eV": -9.0, "upper_mark_eV": -8.9}, "In 5s": {"electrons_per_atom": 1.3, "centre_eV": -4.23, "lower_mark_eV": -10.3, "upper_mark_eV": 0.0}, "In 5p": {"electrons_per_atom": 1.2, "centre_eV": null, "lower_mark_eV": null, "upper_mark_eV": -4.7}, "Cl 3p": {"electrons_per_atom": 5.7, "centre_eV": -4.01, "lower_mark_eV": -5.1, "upper_mark_eV": -3.3}}, "shares_within_0.3_eV_of_the_valence_band_top_percent": {"In 5s": 51, "Cl 3p": 34, "Ca 3d": 5, "the rest": 10}, "shares_within_0.3_eV_of_the_conduction_band_bottom_percent": {"In 5s": 54, "Cl 3p": 29, "Ca 3d": 6, "the rest": 11}, "shares_of_the_highest_filled_state_percent": {"In 5s": 51, "Cl 3p": 35, "Ca 3d": 6, "the rest": 8}, "shares_of_the_lowest_empty_state_percent": {"In 5s": 55, "Cl 3p": 29, "Ca 3d": 3, "the rest": 14}}, "structure": {"cell": {"a": 7.613, "c": 9.326}, "sites": [["Cs", "1a", 0, 0, 0], ["Cs", "2d", "1/3", "2/3", 0.336], ["Ca", "2d", "1/3", "2/3", 0.836], ["In", "1b", 0, 0, 0.5], ["Cl", "3e", 0.5, 0, 0], ["Cl", "6i", 0.1676, 0.8324, 0.668]], "relaxed_in": "r²SCAN+rVV10", "starting_structure": "a calculated one from the Alexandria database"}, "ground_state": {"method": "r²SCAN+rVV10", "program": "our DFT code", "energy_above_hull_meV_per_atom": 62, "magnetic_order": "antiferromagnetic"}, "notes_on_the_results": {"notes": ["Part of In 5p lies far down, among the s bands, which pull its lower mark down to −16.3 eV, and can pull its centre too, which comes out at −8.82 eV, so neither is given as a value.", "The highest energy at which Cs 5p holds most of the states is −8.81 eV, and the next band begins 1.70 eV above that.", "The remaining notes are on the crystal's structure and ground state.", "At its size, the gap in r²SCAN+rVV10 is typically 20 to 40% too narrow, by our tests, and can be under half the real one."]}, "run_times": {"this_property": ["Our DFT code, r²SCAN+rVV10 single point with density of states, 2 runs (30 atoms, 48 k-points, 240-point k-mesh for the density of states, spin-polarised): 3.6 to 4.3 min each on 16 vCPUs (Intel Xeon).", "Of these, the runs added for the analysis of the shells (methods run: r²SCAN+rVV10) used 58 vCPU-minutes.", "Of these, the runs added for the analysis of the band edges (methods run: r²SCAN+rVV10) used 69 vCPU-minutes.", "A calculation may also rest on runs that weren't added for it."]}}